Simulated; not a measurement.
{"material": "amorphous Si₁₅Ge₅Se₈₀", "nominal_atomic_percent": {"Ge": 5.0, "Se": 80.0, "Si": 15.0}, "how_its_cells_were_made": "A learned potential (a NEP) cooled 6 melts of about 100 atoms (starting temperature 1200 K) at 0.7 K/ps, under 0.3 GPa, and another, PET-MAD, annealed them. VASP, in r²SCAN+rVV10 without spin, then relaxed each glass's atoms and volume at 0 K. The melts were cooled under a load, which was chosen to bring six trial glasses near their measured densities. So fast a quench leaves more disorder than a real glass has, and the composition may really crystallise or unmix.", "cell": "Number 1 of 6. One cell's values scatter about the glass's.", "atoms_in_the_cell": {"Ge": 5, "Se": 80, "Si": 15}, "structure": {"method": "A learned potential's quench, last relaxed in r²SCAN+rVV10 by our DFT code.", "cubic_cell_side_angstrom": 14.628, "positions_angstrom": {"Ge": [[6.58, 12.27, 13.43], [10.03, 12.71, 14.54], [13.11, 6.84, 2.85], [11.36, 1.37, 14.58], [4.18, 14.56, 12.32]], "Se": [[3.47, 5.93, 9.38], [2.92, 11.59, 9.29], [1.07, 10.31, 2.85], [3.49, 0.29, 4.72], [11.95, 11.27, 6.52], [0.89, 12.11, 5.86], [0.87, 2.9, 2.66], [4.7, 9.52, 2.45], [8.73, 6.77, 10.79], [12.68, 5.63, 7.62], [3.95, 7.63, 1.18], [7.12, 2.04, 2.74], [7.19, 14.43, 5.81], [11.13, 7.18, 1.6], [9.21, 1.93, 13.71], [13.04, 2.83, 13.73], [5.38, 9.12, 10.71], [14.12, 12.86, 9.24], [4.59, 11.68, 5.7], [0.23, 6.98, 1.25], [9.34, 4.62, 3.72], [0.02, 9.47, 8.42], [1.25, 6.39, 9.7], [1.9, 1.88, 0.81], [10.36, 14.43, 8.98], [3.73, 4.5, 13.6], [8.98, 9.55, 13.31], [10.26, 3.3, 10.33], [0.95, 3.87, 6.61], [13.2, 1.77, 8.31], [2.32, 0.36, 10.88], [14.26, 14.09, 5.63], [11.83, 10.22, 11.03], [1.63, 3.5, 13.74], [11.61, 1.66, 2.3], [10.1, 7.92, 5.23], [12.96, 4.78, 4.02], [6.48, 8.67, 6.25], [5.64, 5.34, 3.65], [9.22, 6.39, 8.52], [3.78, 9.4, 9.01], [3.42, 13.76, 14.43], [8.24, 11.22, 4.62], [7.41, 11.63, 8.33], [4.51, 7.46, 12.12], [0.87, 10.64, 12.09], [10.44, 10.39, 0.32], [0.45, 14.47, 12.24], [8.65, 13.16, 12.7], [13.56, 1.6, 11.79], [13.18, 10.5, 12.87], [5.26, 12.59, 11.5], [2.36, 4.7, 2.98], [10.65, 14.49, 5.15], [4.03, 5.39, 7.05], [0.28, 4.31, 10.37], [9.5, 4.24, 14.26], [10.9, 6.62, 11.76], [4.92, 2.17, 1.79], [7.42, 5.01, 0.41], [8.96, 13.65, 1.83], [4.1, 2.45, 5.52], [3.11, 8.41, 13.8], [6.22, 5.75, 7.72], [13.43, 8.46, 4.6], [7.75, 8.0, 2.64], [4.81, 14.47, 8.31], [6.87, 10.01, 14.19], [4.69, 3.53, 11.69], [3.08, 11.09, 1.92], [14.59, 9.3, 1.03], [9.9, 2.99, 6.85], [12.04, 13.81, 13.94], [0.73, 7.34, 5.35], [5.62, 13.54, 0.6], [5.86, 1.64, 12.45], [12.37, 12.45, 2.84], [6.75, 3.62, 8.77], [8.16, 0.41, 9.6], [12.17, 7.98, 10.38]], "Si": [[6.68, 10.95, 6.27], [10.89, 14.22, 2.89], [7.01, 13.87, 8.03], [7.4, 4.28, 2.6], [8.13, 8.95, 4.69], [8.97, 4.1, 8.62], [10.95, 1.99, 8.6], [14.15, 5.47, 5.86], [14.02, 11.44, 7.45], [0.77, 11.09, 9.89], [14.03, 3.92, 8.31], [4.97, 13.91, 6.08], [4.24, 3.53, 3.5], [9.61, 6.85, 3.27], [12.35, 12.99, 5.06]]}}, "density": {"method": "The volume that VASP's r²SCAN+rVV10 gave after the learned potential's quench.", "known_error": "It was about 4% under the measured density in 32 chalcogenide glasses and films.", "g_per_cm3": 3.77}, "thermal_conductivity": {"method": "Calculated by the harmonic theory of Allen and Feldman, in r²SCAN+rVV10 without spin, by our plane-wave PAW DFT code. That relaxed the cell's atoms again at its volume, to 0.003 eV/Å, and found its force constants by perturbation theory, at 300 eV and Γ. They were interpolated to 4×4×4 wavevectors, with the long-ranged forces of the Born charges. A mode's diffusivity sums its couplings to the others by the heat flux, and we gave that sum's delta function a Gaussian's standard deviation of 0.41 meV, which is four spacings of the lower half of the modes. The modes have Bose–Einstein statistics, and the structure is frozen at every temperature. Anharmonicity, the long free paths of sound waves, any electrons' heat and a film's interfaces are left out.", "known_error": "It usually reads low, and it failed its check on changes. For about 35 chalcogenide glasses and films at room temperature, it gave a median of about 0.75 of the measured value, and 0.6 to 1.15 for eight in ten. Most bulk selenides read about 0.7, as did Ge₂Sb₂Te₅, the best-measured film, while one laboratory's films and two Te-rich glasses mostly read high. It followed the changes among bulk Ge–Ga–Se glasses, but among like tellurides it did worse than assuming none. Other temperatures are unchecked, and many such glasses soften or crystallise below 600 K.", "at_300_k_w_per_m_k": 0.118, "along_x_y_and_z_at_300_k_w_per_m_k": [0.136, 0.117, 0.101], "by_temperature_w_per_m_k": {"100 K": 0.106, "150 K": 0.112, "200 K": 0.115, "250 K": 0.117, "300 K": 0.118, "400 K": 0.119, "500 K": 0.12, "600 K": 0.12}}, "dielectric_response": {"method": "Perturbation theory in r²SCAN+rVV10 by our DFT code, on one shifted k-point, with the ions' part from the harmonic modes at Γ. One soft mode can dominate that part in a cell.", "known_error": "These weren't checked against measurements, and defect levels in a quenched cell's gap can inflate them. In 99 chalcogenide cells the electronic constant was a median 6% above that of a method in VASP, and the static one 9%.", "electronic_dielectric_constant": 5.46, "static_dielectric_constant": 6.58, "mean_born_charges_e": {"Ge": 2.17, "Se": -0.56, "Si": 2.25}}, "run_times": ["r²SCAN+rVV10 relaxation, perturbation theory with a field and Allen–Feldman sums in our DFT code (100 atoms): 1,125 s on 16 vCPUs (AMD EPYC)."]}